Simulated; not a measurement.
{"formula": "HoRuGa3", "space_group": "Pm-3m", "property": "phonon-limited electrical resistivity", "method": {"name": "Harmonic phonons and their coupling to the electrons by linear response in r²SCAN, without spin–orbit coupling, and then the Boltzmann equation, whose result our own script scales to the converged plasma energy", "program": "our DFT code", "known_error": "In our tests it gave 0.35 to 1.6 times the measured resistivities of 37 compounds, and typically 0.85 times, but no crystal in those tests has 4f moments."}, "notes": ["The mesh of phonons stands for a supercell 13 Å wide. The electrons' smearing of 0.4 eV, with which the phonons were calculated, can hide a weak charge-density wave. For the sums over the Fermi surface, the phonons and their coupling were interpolated onto a much denser mesh.", "The wire is a square one along an edge of the cubic cell, whose walls scatter every electron diffusely. Wires in other directions may differ: in our two tests on cubic metals, they gave up to 7% more in NiAl, and about twice as much in ReO₃.", "The 4f moments of Ho, which would scatter the carriers too, are left out.", "In our tests on 20 superconductors, λ in r²SCAN was typically 1.5 times the value inferred from experiment.", "The remaining notes are on the crystal's structure and ground state.", "Ho is calculated as trivalent, with its 4f electrons held in the core, so their moment and levels are left out. Its PAW file is pslibrary's, regenerated with an added f projector that was set by agreement with VASP."], "structure": {"cell": {"a": 6.358}, "sites": [["Ho", "3c", 0, 0.5, 0.5], ["Ru", "3d", 0.5, 0, 0], ["Ga", "1b", 0.5, 0.5, 0.5], ["Ga", "8g", 0.2107, 0.2107, 0.2107]], "relaxed_in": "r²SCAN", "starting_structure": "a calculated one from the Materials Project"}, "values": {"resistivity_300K_microohm_cm": 36, "resistivity_rise_300K_percent_per_K": 0.35, "resistivity_77K_microohm_cm": 6.4, "resistivity_of_8nm_wire_along_best_of_three_axes_300K_microohm_cm": 67, "current_weighted_mean_free_path_300K_nm": 6.4, "drude_lifetime_300K_fs": 11, "electronic_thermal_conductivity_by_wiedemann_franz_300K_W_per_m_K": 21, "plasma_energy_eV": 3.6, "root_mean_square_fermi_speed_1e6_m_per_s": 0.49, "states_of_both_spins_at_fermi_level_per_eV_per_atom": 0.35, "electron_phonon_coupling_lambda": 0.41, "transport_electron_phonon_coupling": 0.43, "phonon_energy_below_which_half_of_the_transport_coupling_lies_meV": 14, "phonon_energy_below_which_half_of_the_resistivity_at_77K_lies_meV": 12}, "ground_state": {"method": "r²SCAN", "program": "our DFT code", "energy_above_hull_meV_per_atom": 0, "magnetic_order_without_4f_moments": "none"}, "notes_on_the_results": {"notes": ["In μΩ cm, the resistivity is 1207 times the transport coupling, λ_tr, over the square of the plasma energy in eV, times 0.97 for how fully 300 K excites the phonons, and times 0.90 for the rest: the current favours the states that scatter least, and the bands change within kT of the Fermi level. The rise with temperature and the value at 77 K are by Ziman's formula, which at 77 K lay 10 to 80% above the full Boltzmann equation in our tests.", "The mean free path isn't scaled to the converged plasma energy, and its convergence with the mesh for the Fermi surface wasn't checked. With an eighth of the points on the mesh for the Fermi surface, the resistivity comes out within 1%, and the wire's differs by under 1%. The density of states on the mesh for the Fermi surface is 7% above the converged one, so λ is probably about as much too high. The figure that is given for the states at the Fermi level is the converged one, and not the mesh's. There were 3 runs, in which the phonons' mesh, the k-points and the Fermi surface's mesh stood for supercells of the following widths. At 11, 33 and 88 Å, the softest phonons depended much on their interpolation, and λ was 0.40. At 13, 38 and 102 Å, the Fermi surface wasn't well resolved, and λ was 0.41. The run at 13, 38 and 140 Å gave this result."]}, "run_times": {"this_property": ["Our DFT code, r²SCAN single point, 2 runs (15 atoms): 12 s (32 k-points) and 23 s (500 k-points) on 4 vCPUs (Intel Xeon).", "Our DFT code, r²SCAN relaxation (15 atoms, 256 k-points, 4 steps): 12 s on 16 vCPUs (Intel Xeon).", "Our DFT code, r²SCAN DFPT electron–phonon coupling with its ground state, Boltzmann resistivity and Eliashberg equations (15 atoms, 108 k-points, 4-point q-mesh, 2,048-point fine k- and q-mesh): 70 min on 32 vCPUs (Intel Xeon).", "Our DFT code, r²SCAN DFPT electron–phonon coupling with its ground state, Boltzmann resistivity and Eliashberg equations, 2 runs (15 atoms, 6×6×6 k-mesh, 2×2×2 q-mesh): 12 min (22×22×22 fine k- and q-mesh) and 13 min (16×16×16 fine k- and q-mesh) on 60 vCPUs (Intel Xeon).", "Together these used 62 vCPU-hours."]}}